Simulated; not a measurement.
{"material": "CaPd2", "space_group": "Fd-3m (227)", "method": "Plane-wave PAW DFT in our DFT code, on a perfect, fully ordered crystal, which may really be disordered, or stable only at another pressure or temperature. The main method, r²SCAN, relaxed it at 0 K within its space group, and searched its primitive cell for a lower electronic or magnetic state. Its Fermi surface is in r²SCAN, PBEsol, LAK (the meta-GGA of Lebeda, Aschebrock and Kümmel), HSE06 and r²SCAN with spin–orbit coupling, all from that structure and any moments, with no further search. Spin–orbit coupling is left out unless it's named. The interpolated bands were cut into sheets at a row of energies, for a thermal mean at 295 K, and Chambers's formula was summed over the electrons' semiclassical orbits on them, without magnetic breakdown. Except in any section on phonons, the scattering isn't calculated. Every state is assumed to have either the same mean free path λ or the same relaxation time, whose size then cancels from the weak-field Hall coefficient. In r²SCAN, PBEsol, LAK and r²SCAN with spin–orbit coupling the sheets are the program's coarser ones, since the run with the usual ones failed. The Hall tensors for assumed scattering in r²SCAN, PBEsol, LAK and r²SCAN with spin–orbit coupling, at 295 K, and any bands' parts of them, come instead from further runs, in which our own code summed the weak-field limit of Chambers's formula over the sheets' triangles, with no orbits. Those sheets were cut at the usual accuracy.", "definitions": "The Hall tensor R is that of E = (R B) × J, and is negative for electrons. Its mean is a third of its trace. The Hall density is 1/|eR|, from that mean, and counts the carriers only for a single round pocket. ρλ is the resistivity times an equal path, and its mean is that of the mean conductivity. The Hall mobility is the size of the mean R over the mean resistivity, so in an anisotropic metal it mixes directions. It's left out where the anisotropy is extreme, or puts it above the mobility for every choice of axes. The ballistic conductance is per area of the named plane. x lies along a, y in the plane of a and b, and z at right angles to both.", "tests": "Our tests, as shares of a Hall tensor's largest component (or of 0.5e-10 m³/C, if that is more), for assumed scattering: in the main method, finer meshes and sheets moved about 4,000 metals' tensors at 0 K by a median 0.3%, about one in 100 by over 10%, and the worst by 56%. Our own sum over the triangles stands in for the orbits where the usual sheets failed, where ρλ differs over tenfold between directions, or where the tensors at 0 and 295 K lie very far apart. In PBEsol, VASP with BoltzTraP2 repeated 131 cells of up to 8 atoms within a median 2.5% for equal paths and 5% for equal times, though a tenth were over about 20% off, and the worst 73%. The finer settings moved the mean transverse magnetoresistance at 100 T nm by a median 0.3% of itself and up to 20%, where it's over 0.001%. HSE06's k-mesh is twice as coarse as the others', and neither it nor the phonons' meshes were tested.", "lab_check": "Our Hall coefficients missed their lab check, which was fixed beforehand for equal paths. In 15 nonmagnetic compounds at room temperature, two of them silicides and none an aluminide, the main method's differed from the measured ones by a median 59%, with one sign wrong, and 5 of 14 elements' signs were wrong too. For equal times the compounds' differed by 57%, with no sign wrong. With the phonons' own scattering they differed by 39%, with no sign wrong, in the 14 that gave a value. Most of the measurements are of films or were read off figures, and three doubtful ones were left out. Other studies of three of our worst misses, which we looked for only afterwards, differ from those used by up to tenfold and lie nearer to ours, so these figures may overstate our errors up to twofold.", "series": ["The Ca–Pd system: Hall coefficients", "Crystals in Fd-3m with 4 Pd and 2 X in the primitive cell: Hall coefficients", "Crystals in Fd-3m with 2 Ca and 4 X in the primitive cell: Hall coefficients"], "doubts": ["Some of these results are doubtful; see the notes after them."], "with_the_phonons'_scattering": "Its phonons weren't calculated, so its stability is unchecked too.", "Hall_coefficient_at_295_K_for_assumed_scattering_1e-10_m3_C": {"r²SCAN": {"equal_mean_free_paths": -1.03, "equal_relaxation_times": -0.385}, "PBEsol": {"equal_mean_free_paths": -0.354, "equal_relaxation_times": 0.351}, "LAK": {"equal_mean_free_paths": -3.01, "equal_relaxation_times": -1.09}, "HSE06": {"equal_mean_free_paths": -10.1, "equal_relaxation_times": -1.79}, "r²SCAN with spin–orbit coupling": {"equal_mean_free_paths": -1.24, "equal_relaxation_times": -0.42}}, "its_mean_for_equal_paths": {"sign": "All 5 methods with a value have it negative, though they share that assumption.", "range_across_methods_1e-10_m3_C": 9.75, "as_percent_of_their_mean_size": 310.0, "equal_times_give_the_opposite_sign_in": ["PBEsol"]}, "from_that_mean": {"r²SCAN": {"sign": "as of electrons", "Hall_density_1e22_per_cm3": 6.07, "Hall_density_per_atom": 1.14, "Hall_mobility_for_each_nm_of_path_cm2_V_s": 0.642}, "LAK": {"sign": "as of electrons", "Hall_density_1e22_per_cm3": 2.07, "Hall_density_per_atom": 0.39, "Hall_mobility_for_each_nm_of_path_cm2_V_s": 1.62}, "HSE06": {"sign": "as of electrons", "Hall_density_1e22_per_cm3": 0.621, "Hall_density_per_atom": 0.117, "Hall_mobility_for_each_nm_of_path_cm2_V_s": 4.33}, "r²SCAN with spin–orbit coupling": {"sign": "as of electrons", "Hall_density_1e22_per_cm3": 5.02, "Hall_density_per_atom": 0.944, "Hall_mobility_for_each_nm_of_path_cm2_V_s": 0.772}}, "by_band_in_r²SCAN_for_equal_paths": {"about": "The bands near the Fermi level, upwards in energy, but for those with next to no part. Two that a screw axis sticks together on a face of the zone count as one.", "bands": [{"percent_of_the_conductivity": 0.5, "part_of_the_mean_Hall_coefficient_1e-10_m3_C": 0.191}, {"percent_of_the_conductivity": 0.7, "part_of_the_mean_Hall_coefficient_1e-10_m3_C": 0.225}, {"percent_of_the_conductivity": 8.2, "part_of_the_mean_Hall_coefficient_1e-10_m3_C": 1.37}, {"percent_of_the_conductivity": 36.0, "part_of_the_mean_Hall_coefficient_1e-10_m3_C": 3.19}, {"percent_of_the_conductivity": 54.5, "part_of_the_mean_Hall_coefficient_1e-10_m3_C": -6.0}]}, "magnetoresistance": {"about": "The rise of the resistivity in a field, in % and to no finer than 0.001, for equal paths. It depends only on the field times the path. A mean is over fields and currents along x, y and z. These values have no lab check.", "transverse_mean": {"r²SCAN": {"100 T nm": 2.4, "1000 T nm": 79.0}, "PBEsol": {"100 T nm": 2.3, "1000 T nm": 68.0}, "LAK": {"100 T nm": 2.2, "1000 T nm": 70.0}, "HSE06": {"100 T nm": 1.3, "1000 T nm": 53.0}, "r²SCAN with spin–orbit coupling": {"100 T nm": 2.3, "1000 T nm": 78.0}}, "longitudinal_mean": {"r²SCAN": {"100 T nm": 1.4, "1000 T nm": 32.0}, "PBEsol": {"100 T nm": 1.5, "1000 T nm": 34.0}, "LAK": {"100 T nm": 1.2, "1000 T nm": 25.0}, "HSE06": {"100 T nm": 0.56, "1000 T nm": 13.0}, "r²SCAN with spin–orbit coupling": {"100 T nm": 1.4, "1000 T nm": 32.0}}}, "Fermi_surface": {"r²SCAN": {"rho_lambda_1e-16_ohm_m2": 16.0, "mean_speed_1e5_m_s": 4.73, "ballistic_conductance_1e15_S_m2": {"(001)": 0.469, "(110)": 0.471, "(111)": 0.461}}, "PBEsol": {"rho_lambda_1e-16_ohm_m2": 13.8, "mean_speed_1e5_m_s": 4.43, "ballistic_conductance_1e15_S_m2": {"(001)": 0.544, "(110)": 0.547, "(111)": 0.533}}, "LAK": {"rho_lambda_1e-16_ohm_m2": 18.6, "mean_speed_1e5_m_s": 5.27, "ballistic_conductance_1e15_S_m2": {"(001)": 0.401, "(110)": 0.404, "(111)": 0.401}}, "HSE06": {"rho_lambda_1e-16_ohm_m2": 23.2, "mean_speed_1e5_m_s": 6.56, "ballistic_conductance_1e15_S_m2": {"(001)": 0.321, "(110)": 0.323, "(111)": 0.326}}, "r²SCAN with spin–orbit coupling": {"rho_lambda_1e-16_ohm_m2": 16.1, "mean_speed_1e5_m_s": 4.68, "ballistic_conductance_1e15_S_m2": {"(001)": 0.466, "(110)": 0.469, "(111)": 0.46}}}, "at_0_K": {"Hall_coefficient_1e-10_m3_C": {"r²SCAN": {"equal_mean_free_paths": -2.28, "equal_relaxation_times": -0.698}}, "largest_change_of_a_component_with_finer_meshes_and_sheets_in_r²SCAN": {"equal_mean_free_paths": {"1e-10_m3_C": 0.004, "percent_of_the_largest_component": 0.2}, "equal_relaxation_times": {"1e-10_m3_C": 0.011, "percent_of_the_largest_component": 1.5}}}, "copper_calculated_likewise": {"Hall_coefficient_at_295_K_1e-10_m3_C": {"with_the_phonons'_scattering": {"r²SCAN": -0.399, "PBEsol": -0.389, "RPBE": -0.477}, "equal_mean_free_paths": {"r²SCAN": -0.357, "PBEsol": -0.358, "LAK": -0.35, "HSE06": -0.375}, "equal_relaxation_times": {"r²SCAN": -0.452, "PBEsol": -0.453, "LAK": -0.444, "HSE06": -0.472}}, "transverse_magnetoresistance_at_100_T_nm_percent": {"r²SCAN": 0.027, "PBEsol": 0.027, "LAK": 0.027, "HSE06": 0.028}}, "structure_in_r²SCAN": {"conventional_cell": {"lengths_A": [7.6689, 7.6689, 7.6689], "angles_deg": [90.0, 90.0, 90.0]}, "primitive_vectors_A": [[0.0, 3.8345, 3.8345], [3.8345, 0.0, 3.8345], [3.8345, 3.8345, 0.0]], "fractional_sites": [["Ca", 0.75, 0.75, 0.75], ["Ca", 0.5, 0.5, 0.5], ["Pd", 0.125, 0.125, 0.125], ["Pd", 0.125, 0.125, 0.625], ["Pd", 0.125, 0.625, 0.125], ["Pd", 0.625, 0.125, 0.125]]}, "notes_on_the_results": {"doubts": ["In r²SCAN its bands' parts of the mean Hall coefficient for equal paths nearly cancel, so unequal scattering could change even its sign."]}, "run_times": ["r²SCAN relaxation of the crystal, with a search for lower electronic states, in our DFT code (6 atoms): 43 s on 32 vCPUs (Intel Xeon).", "r²SCAN Fermi sheets at 295 K, with their orbits in a magnetic field, in our DFT code, in which at least one calculation stopped for want of memory: 45 s on 16 vCPUs (Intel Xeon).", "r²SCAN Fermi sheets at 295 K, with their orbits in a magnetic field, in our DFT code (6 atoms): 105 s on 16 vCPUs (Intel Xeon).", "r²SCAN Fermi sheets at 0 K, with their orbits in a magnetic field, in our DFT code, 2 runs (6 atoms): 23 to 45 s each on 16 vCPUs (AMD EPYC, Intel Xeon).", "PBEsol Fermi sheets at 295 K, with their orbits in a magnetic field, in our DFT code, in which at least one calculation stopped for want of memory: 72 s on 16 vCPUs (Intel Xeon).", "PBEsol Fermi sheets at 295 K, with their orbits in a magnetic field, in our DFT code (6 atoms): 27 s on 16 vCPUs (AMD EPYC).", "LAK Fermi sheets at 295 K, with their orbits in a magnetic field, in our DFT code, in which at least one calculation stopped for want of memory: 36 s on 16 vCPUs (AMD EPYC 9755).", "LAK Fermi sheets at 295 K, with their orbits in a magnetic field, in our DFT code (6 atoms): 65 s on 16 vCPUs (AMD EPYC).", "HSE06 Fermi sheets at 295 K, with their orbits in a magnetic field, in our DFT code (6 atoms): 285 s on 16 vCPUs (Intel Xeon).", "r²SCAN with spin–orbit coupling Fermi sheets at 295 K, with their orbits in a magnetic field, in our DFT code, in which at least one calculation stopped for want of memory: 111 s on 16 vCPUs (AMD EPYC).", "r²SCAN with spin–orbit coupling Fermi sheets at 295 K, with their orbits in a magnetic field, in our DFT code (6 atoms): 122 s on 16 vCPUs (Intel Xeon).", "r²SCAN Fermi sheets at 295 K, for the sum over their triangles, in our DFT code (6 atoms): 365 s on 16 vCPUs (AMD EPYC).", "PBEsol Fermi sheets at 295 K, for the sum over their triangles, in our DFT code (6 atoms): 177 s on 16 vCPUs (AMD EPYC).", "LAK Fermi sheets at 295 K, for the sum over their triangles, in our DFT code, in which at least one calculation stopped for want of memory: 34 s on 16 vCPUs (AMD EPYC).", "LAK Fermi sheets at 295 K, for the sum over their triangles, in our DFT code (6 atoms): 525 s on 32 vCPUs (Intel Xeon).", "r²SCAN with spin–orbit coupling Fermi sheets at 295 K, for the sum over their triangles, in our DFT code (6 atoms): 739 s on 16 vCPUs (Intel Xeon)."]}